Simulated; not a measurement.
{"formula": "CaMg4Ga2", "space_group": "P4_2/mnm", "property": "Bader charges", "method": {"name": "r²SCAN, with Bader's analysis of the density", "program": "our DFT code", "known_error": "In our tests on over 100 crystals, our DFT code's and VASP's mean charges of an element differed by 0.01 e in the median, and by about 0.3 e at most, in perchlorates, where our DFT code's match a calculation with all the electrons."}, "notes": ["A Bader charge is not an oxidation state: in a salt it's usually smaller, and in an alloy it also counts how the atoms share the space.", "Our own script averages the atoms' charges, and gives any maximum of the density on a bond between two like atoms of a non-metal or metalloid to those atoms.", "Electrons between the atoms, as in an electride, count as an atom's unless the density has a maximum there."], "structure": {"cell": {"a": 8.366, "c": 4.502}, "sites": [["Ca", "2a", 0, 0, 0], ["Mg", "8i", 0.1629, 0.5908, 0], ["Ga", "4f", 0.2795, 0.2795, 0]], "relaxed_in": "r²SCAN", "starting_structure": "a calculated one from the Alexandria database"}, "values": {"mean_charges_e": {"Ca": 1.39, "Mg": 1.2, "Ga": -3.09}, "mean_basin_volumes_Å3": {"Ca": 16.4, "Mg": 10.4, "Ga": 49.9}}, "ground_state": {"method": "r²SCAN", "program": "our DFT code", "energy_above_hull_meV_per_atom": 16, "magnetic_order": "none"}, "run_times": {"this_property": ["Our DFT code, r²SCAN single point with Bader charges (14 atoms, 300 k-points): 50 s on 4 vCPUs (Intel Xeon)."]}}